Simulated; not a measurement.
{"formula": "La6Ag2C", "space_group": "P2_1/c", "property": "electric field gradients and quadrupole couplings", "method": {"name": "r²SCAN", "program": "dft", "known_error": "In our tests on 74 crystals, 83 quadrupole couplings of various elements lay typically 10% from the measured ones, and within 25% four times in five, though small ones can be far off."}, "notes": ["The gradients are for atoms at rest. Vzz is the tensor's principal value of largest size. A coupling is the size of eQVzz/h, for the isotope's tabulated quadrupole moment Q (Stone, IAEA, INDC(NDS)-0833, 2021). A site's number counts its element's sites in the structure's order."], "caution": "Some of these results are doubtful; see the notes after them.", "structure": {"cell": {"a": 6.97, "b": 7.528, "c": 12.611, "beta": 123.14}, "sites": [["La", "4e", 0.1235, 0.0204, 0.2367], ["La", "4e", 0.2259, 0.7046, 0.0491], ["La", "4e", 0.3573, 0.1815, 0.0521], ["Ag", "4e", 0.2988, 0.0868, 0.7478], ["C", "2a", 0, 0, 0]], "relaxed_in": "r²SCAN", "starting_structure": "a calculated one from the Alexandria database"}, "values": {"sites": {"La1": {"Vzz_1e21_V_per_m2": -12.5, "asymmetry": 0.54, "Vzz_axis": "along c", "isotope": "139La", "quadrupole_coupling_size_MHz": 62.4, "highest_NQR_line_MHz": 13.0}, "La2": {"Vzz_1e21_V_per_m2": -15.2, "asymmetry": 0.89, "Vzz_axis": "towards a neighbouring C", "isotope": "139La", "quadrupole_coupling_size_MHz": 75.8, "highest_NQR_line_MHz": 14.9}, "La3": {"Vzz_1e21_V_per_m2": -11.2, "asymmetry": 0.75, "Vzz_axis": "towards a neighbouring C", "isotope": "139La", "quadrupole_coupling_size_MHz": 55.9, "highest_NQR_line_MHz": 11.3}, "Ag": {"Vzz_1e21_V_per_m2": 6.66, "asymmetry": 0.17}, "C": {"Vzz_1e21_V_per_m2": 0.22, "asymmetry": 0.66}}}, "ground_state": {"method": "r²SCAN", "program": "dft", "energy_above_hull_meV_per_atom": 12, "magnetic_order": "none"}, "notes_on_the_results": {"notes": ["At Ag and C, a coarser mesh of k-points may change the gradient by up to a quarter, or by 0.04 × 10²¹ V/m² where it is small.", "Where the asymmetry is near 1, Vzz's sign and axis say little."]}, "run_times": {"this_property": ["r²SCAN single point with electric field gradients, 2 runs (18 atoms): 27 s (168 k-points) and 43 s (350 k-points) on 16 vCPUs (AMD EPYC)."]}}